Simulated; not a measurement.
{"formula": "CoNb2O6", "space_group": "P4_2/mnm", "property": "orbital make-up of the electronic states", "method": {"name": "r²SCAN+U (U = 2.3 eV on Co), with Löwdin's projections of the states", "program": "our DFT code", "known_error": "In our tests on eleven compounds of Cr to Ni, VASP's U, which acts on other orbitals than our DFT code's, gave the d states 1 to 9 points more of the valence edge, in one made the lowest empty state another band's, and moved the d states' centre up by up to 0.4 eV and the anion's p down by up to 0.6 in the five where those were compared, while another choice of orbitals often changes a share by 10 to 60% of itself."}, "notes": ["Our DFT code projects the states on free atoms' orbitals, made orthogonal by Löwdin's method, and our own script averages over energy, so counts and shares are approximate.", "A shell's centre is the mean energy of the middle 80% of its filled states, over all its element's atoms, and its marks are the means around their 10% and 90% points. Its count includes its share of the bonds, so a formally empty shell has one too.", "What a shell has below the lowest energy that is counted, as in the 2s bands of N, O and F, is left out, so its count can be short.", "Energies are from the valence-band top, and states are counted down to −12 eV. A shell may have gaps between its marks, so its centre is a mean and needn't be a level. Weight in a distant band can pull a mark far out, and the centre too.", "The U lowers the filled states of the shell that it acts on and raises the empty ones, so these figures depend on its size.", "The shares of the highest filled and the lowest empty state are means over any states that are degenerate with them. Those within 0.3 eV can differ, since a flatter band nearby can outweigh that state.", "The rest of the states lies in shells that aren't named, such as most elements' outer s, or in no orbital, as between the atoms. Most metals' empty p shells aren't projected on, so their neighbours' counts and shares take in part of that weight.", "The remaining notes are on the crystal's structure and ground state.", "In our tests on oxides, the gap in r²SCAN with a U missed measured ones by 0.5 eV on average, and was about as often too wide as too narrow.", "r²SCAN+U can choose the wrong magnetic order, or give one to a crystal that really has none."], "caution": "The crystal's structure or ground state is in some doubt; see the notes after the results.", "structure": {"cell": {"a": 4.753, "c": 9.141}, "sites": [["Co", "2a", 0, 0, 0], ["Nb", "4e", 0, 0, 0.331], ["O", "4f", 0.311, 0.311, 0], ["O", "8j", 0.2958, 0.2958, 0.324]], "relaxed_in": "r²SCAN+U (U = 2.3 eV on Co)", "starting_structure": "a calculated one from the Materials Project"}, "values": {"filled_shells": {"Co 3d": {"electrons_per_atom": 7.1, "centre_eV": -2.37, "lower_mark_eV": -5.0, "upper_mark_eV": -0.2}, "Nb 4d": {"electrons_per_atom": 2.4, "centre_eV": -4.28, "lower_mark_eV": -5.8, "upper_mark_eV": -1.9}, "O 2p": {"electrons_per_atom": 4.9, "centre_eV": -2.95, "lower_mark_eV": -5.3, "upper_mark_eV": -0.9}}, "shares_within_0.3_eV_of_the_valence_band_top_percent": {"Co 3d": 63, "O 2p": 33, "Nb 4d": 2, "the rest": 2}, "shares_within_0.3_eV_of_the_conduction_band_bottom_percent": {"Nb 4d": 86, "O 2p": 10, "Co 3d": 3, "the rest": 1}, "shares_of_the_highest_filled_state_percent": {"Co 3d": 55, "O 2p": 42, "Nb 4d": 1, "the rest": 1}, "shares_of_the_lowest_empty_state_percent": {"Nb 4d": 91, "O 2p": 6, "Co 3d": 2, "the rest": 1}}, "ground_state": {"method": "r²SCAN+U", "program": "our DFT code", "energy_above_hull_meV_per_atom": 24, "magnetic_order": "antiferromagnetic"}, "notes_on_the_results": {"notes": ["The remaining notes are on the crystal's structure and ground state.", "The crystal lies 24 meV per atom above another structure of this formula, a measured one (COD 8103680) in space group Pbcn.", "The electrons with a U may settle in several states, and this is the lowest that a search found in this cell."]}, "run_times": {"this_property": ["Our DFT code, r²SCAN+U single point with density of states (36 atoms, 54 k-points, 432-point k-mesh for the density of states, spin-polarised): 4.1 min on 16 vCPUs (AMD EPYC)."]}}